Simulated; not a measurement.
{"formula": "CuAs2O4", "space_group": "P4_2/mbc", "property": "relaxed structure and ground state", "method": {"name": "rVV10", "program": "VASP 6.6.1", "in_general": "The crystal is relaxed with density functional theory in VASP, a plane-wave PAW code, using rVV10, a nonlocal van der Waals functional, with spin. DFT starts from a learned potential's guess (PET-MAD or PET-OMat) where that lies near the starting structure, and from the starting structure too where the guess goes far. A few collinear magnetic orders are tried wherever a moment survives, and the relaxation keeps the starting symmetry unless such an order lowers it. All this is at 0 K, for perfectly ordered crystals, without zero-point energy, spin–orbit coupling or a Hubbard U. VASP gives the energies, forces and stresses, and our own optimiser moves the atoms and the cell, with the stress corrected for the finite cutoff."}, "values": {"volume_Å3_per_atom": 15.4, "density_g_per_cm3": 4.27, "formation_energy_eV_per_atom": -1.093, "band_gap_eV": 0.97, "least_direct_gap_eV": 1.02, "magnetic_order": "antiferromagnetic", "net_spin_moment_μB_per_formula_unit": 0.0, "largest_atomic_spin_moment_μB": 0.62}, "structure": {"cell": {"a": 8.692, "c": 5.705}, "sites": [["Cu", "4d", 0, 0.5, 0.25], ["As", "8h", 0.1595, 0.1996, 0], ["O", "8g", 0.2008, 0.7008, 0.25], ["O", "8h", 0.1239, 0.4046, 0]], "relaxed_in": "rVV10", "starting_structure": "a measured one from the Crystallography Open Database", "before_relaxation": {"space_group": "P4_2/mbc", "cell": {"a": 8.592, "c": 5.573}, "sites": [["Cu", "4d", 0, 0.5, 0.25], ["As", "8h", 0.1613, 0.2008, 0], ["O", "8g", 0.2034, 0.7034, 0.25], ["O", "8h", 0.1246, 0.4029, 0]]}}, "measured": ["Measured at an unlisted temperature: a = 8.592 Å and c = 5.573 Å (Pertlik, Mineralogy and Petrology, 1975; COD 9009582). The relaxed volume is 4.8% larger. In the measured cell, the relaxed fractional coordinates put every atom within 0.04 Å of its measured place."], "notes_on_the_results": {"notes": ["Relaxed CuAs₂O₄: space group P4_2/mbc, 28 atoms in the primitive cell, 15.40 Å³ per atom, 4.27 g/cm³", "Neighbours: Cu has 6 O (4 at 1.97 and 2 at 2.47 Å) [CuO₆ octahedron, uneven bonds, angles 85 to 95°]. As has 3 O (1 at 1.81 and 2 at 1.87 Å) [AsO₃ trigonal pyramid]. O1 has 2 As at 1.87 Å (126° apart) and 1 Cu at 2.47 Å. O2 has 1 As at 1.81 Å and 2 Cu at 1.97 Å. The shortest Cu–Cu distance is 2.85 Å.", "Formation energy: −1.093 eV per atom, from fcc Cu (space group Fm-3m), grey As (space group R-3m) and O₂ molecules.", "Magnetism: undecided, since the lowest states are too close to rank with confidence. One has a net moment of 1.0 μB per formula unit, and the results here are for another, which is antiferromagnetic, with no net moment. Spins are opposed in all of the Cu–Cu pairs at 2.85 Å. The spins form alternating (101) layers, 2.4 Å apart. The moments within atomic spheres, whose radii are about 0.4 of each atom's shortest bond and so grow with it, are Cu ±0.62 μB.", "No state is clearly lower than this one, of those found from 11 collinear starts. On the structure relaxed from parallel spins, rougher runs with fewer k-points give the states these energies in meV per Cu, by the share of Cu–Cu pairs that are opposed: half at 2.84 Å, all at 5.69 Å and none at 6.14 Å, −1.6; half at 2.84 Å, all at 5.69 Å and all at 6.14 Å, −1.4; half at 2.84 Å, all at 5.69 Å and half at 6.14 Å, −0.1; parallel, 0; this order (all at 2.84 Å, none at 5.69 Å and all at 6.14 Å), +1.0. With each relaxed and with the full k-points, this state lies 0.5 meV per Cu below parallel spins. The gap depends on the order: in rVV10 and on the same k-points, the other state, with a net moment of 1.0 μB per formula unit, has a gap that is 0.19 eV narrower. The list leaves out further states, from +2.3 up.", "Band gap (rVV10): 0.97 eV, indirect, from Γ to A. The least direct gap is 1.02 eV, at a point near k = (0.27, 0.23, 0.5). Here k is in the reciprocal axes of the conventional cell."]}, "run_times": {"this_calculation": ["VASP, rVV10 single point, 15 runs: from 55 s (28 atoms, 24 k-points, light settings) to 15 min (56 atoms, 12 k-points, spin-polarised, light settings) on 32 vCPUs, summing to 79 min.", "The learned potential PET-OMat, finite-difference Hessian to precondition DFT's relaxation, 7 runs: from 7 s (28 atoms) to 15 s (56 atoms) on 4 vCPUs (AMD EPYC), summing to 69 s.", "VASP, rVV10 relaxation, 7 runs (spin-polarised): from 8.0 min (28 atoms, 24 k-points, 4 steps) to 3.4 h (56 atoms, 18 k-points, 10 steps) on 32 vCPUs, summing to 6.0 h.", "VASP, rVV10 single point with band energies (28 atoms, 72 k-points, bands at 94 k-points, spin-polarised): 15 min on 32 vCPUs (AMD EPYC).", "Together these used 244 vCPU-hours."]}}